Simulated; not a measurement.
{"formula": "Rh2UO6", "space_group": "P4_2/mnm", "property": "effective masses", "method": {"name": "r²SCAN without spin–orbit coupling or phonons, as the bare bands' conductivity masses, averaged over each edge's carriers at 300 K", "program": "The DFT code and BoltzTraP2 26.3.1"}, "notes": ["A carrier's mass is the harmonic mean over directions.", "The distance to the next band is the least at one k-point, among the states within 0.1 eV of the edge.", "Values are capped at 50 mₑ. A heavier mass is only rough, and the interpolation's noise can make it far too light.", "In reality an actinide's 5f bands are much changed by spin–orbit coupling and by correlation, which are left out, so the figures for any edge that is made of them are only a rough guide.", "Coordinates of k are in the reciprocal axes of the conventional cell.", "The remaining notes are on the crystal's structure and ground state.", "Where empty 5f levels set the gap, that in r²SCAN can be far narrower than a hybrid functional's, and we haven't tested it against measurement.", "With spin–orbit coupling a gap in r²SCAN is usually too narrow, so it needn't be nearer the real one than the gap without."], "caution": "Some of these results are doubtful; see the notes after them.", "structure": {"cell": {"a": 4.765, "c": 9.367}, "sites": [["Rh", "4e", 0, 0, 0.3304], ["U", "2a", 0, 0, 0], ["O", "4f", 0.3131, 0.3131, 0], ["O", "8j", 0.2985, 0.2985, 0.3322]], "relaxed_in": "r²SCAN", "starting_structure": "a calculated one from the Materials Project"}, "values": {"electron_mass_mₑ": 22, "electron_masses_by_direction_mₑ": {"in the ab plane": 15, "along c": "over 50"}, "electron_density_of_states_mass_mₑ": 25, "effective_density_of_conduction_states_at_300_K_per_cm3": 3.1e+21, "conduction_bottom_at": "M", "distance_to_the_next_conduction_band_eV": 0.0, "hole_mass_mₑ": 1.9, "hole_masses_by_direction_mₑ": {"in the ab plane": 2.1, "along c": 1.6}, "hole_density_of_states_mass_mₑ": 4.5, "effective_density_of_valence_states_at_300_K_per_cm3": 2.4e+20, "valence_top_at": "near k = (0.4, 0, 0)", "distance_to_the_next_valence_band_eV": 0.0}, "ground_state": {"method": "r²SCAN", "program": "dft", "energy_above_hull_meV_per_atom": 0, "magnetic_order": "none"}, "notes_on_the_results": {"notes": ["Electrons, whose edge lies at M: 14.8 mₑ in the ab plane and over 260 along c, with a harmonic mean of 21.6. Their density-of-states mass, with all bands and valleys, is 24.6 mₑ. Two bands meet at the edge.", "HSE06 puts the conduction bottom near k = (0.25, 0.25, 0.5), so the electrons' masses may differ from these.", "The gap of these bands, 0.65 eV, is well under HSE06's with spin–orbit coupling, 1.95, so their edges may be other states than the real ones, or have other shapes."], "on_the_method": {"known_error": "We have no test on bands as narrow as its electrons', whose masses depend strongly on the functional, and whose real carriers often hop as small polarons."}}, "run_times": {"this_property": ["r²SCAN single point with band energies, 2 runs (18 atoms, 100 k-points): 15 s (bands at 2 k-points) and 16 s (bands at 32 k-points) on 4 vCPUs (AMD EPYC).", "r²SCAN single point with band energies, 5 runs (18 atoms, 100 k-points): from 12 s (bands at 115 k-points) to 24 s (bands at 320 k-points) on 16 vCPUs (AMD EPYC), summing to 92 s.", "BoltzTraP2, band interpolation and Boltzmann transport (18 atoms, 10 bands, 536 irreducible k-points): 23 s on 4 vCPUs (AMD EPYC).", "Together these used 28 vCPU-minutes."]}}